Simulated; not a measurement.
{"formula": "AgSnF6", "space_group": "P-1", "property": "Bader charges", "method": {"name": "r²SCAN, with Bader's analysis of the density", "program": "our DFT code", "known_error": "In our tests on over 100 crystals, our DFT code's and VASP's mean charges of an element differed by 0.01 e in the median, and by about 0.3 e at most, in perchlorates, where our DFT code's match a calculation with all the electrons."}, "notes": ["A Bader charge is not an oxidation state: in a salt it's usually smaller, and in an alloy it also counts how the atoms share the space.", "Our own script averages the atoms' charges, and gives any maximum of the density on a bond between two like atoms of a non-metal or metalloid to those atoms.", "The values leave out spin–orbit coupling.", "The remaining notes are on the crystal's structure and ground state.", "r²SCAN can choose the wrong magnetic order, or give one to a crystal that really has none."], "caution": "The crystal's structure or ground state is in some doubt; see the notes after the results.", "values": {"mean_charges_e": {"Ag": 1.37, "Sn": 2.85, "F": -0.7}, "mean_basin_volumes_Å3": {"Ag": 15.2, "Sn": 9.3, "F": 15.3}}, "structure": {"cell": {"a": 5.149, "b": 5.177, "c": 5.634, "alpha": 65.56, "beta": 88.91, "gamma": 60.87}, "sites": [["Ag", "1a", 0, 0, 0], ["Sn", "1f", 0.5, 0, 0.5], ["F", "2i", 0.1235, 0.1353, 0.2655], ["F", "2i", 0.2486, 0.1652, 0.7378], ["F", "2i", 0.4369, 0.4367, 0.2791]], "relaxed_in": "r²SCAN", "starting_structure": "a measured one from the Crystallography Open Database"}, "ground_state": {"method": "r²SCAN", "program": "our DFT code", "energy_above_hull_meV_per_atom": 0, "magnetic_order": "antiferromagnetic"}, "notes_on_the_results": {"notes": ["The remaining notes are on the crystal's structure and ground state.", "Without a U, the gap in r²SCAN of a compound with moments on an open d shell can be several times too narrow."]}, "run_times": {"this_property": ["Our DFT code, r²SCAN single point with Bader charges (16 atoms, 168 k-points, spin-polarised): 35 s on 16 vCPUs (AMD EPYC)."]}}